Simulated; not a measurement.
{"material": "amorphous La₆₆Al₃₄ oxynitride with 16% N", "nominal_atomic_percent": {"Al": 14.23, "La": 27.63, "N": 9.3, "O": 48.84}, "how_its_cells_were_made": "The learned potential PET-MAD-S 1.6 cooled 6 melts of about 98 atoms (starting temperature 3600 to 4100 K) at 79 to 91 K/ps, with its pressure corrected to DFT's, to 45% of their starting temperature, and then to 300 K in a few ps. VASP, in r²SCAN+rVV10 without spin, then relaxed each glass's atoms and volume at 0 K. Springs kept the hot anions from pairing. So fast a quench leaves more disorder than a real glass has, and the composition may really crystallise or unmix.", "cell": "Number 2 of 6. One cell's values scatter about the glass's.", "atoms_in_the_cell": {"Al": 14, "La": 27, "N": 9, "O": 48}, "structure": {"method": "A learned potential's quench, last relaxed in r²SCAN+rVV10 by our DFT code.", "cubic_cell_side_angstrom": 11.521, "positions_angstrom": {"Al": [[8.93, 2.12, 10.85], [2.26, 0.4, 1.17], [9.05, 6.42, 8.18], [3.86, 4.89, 2.91], [5.89, 9.32, 8.03], [2.91, 0.51, 3.63], [4.54, 2.11, 2.51], [10.2, 4.22, 6.59], [3.53, 9.39, 7.54], [11.24, 3.46, 0.25], [9.31, 11.05, 4.45], [1.6, 3.25, 1.85], [4.64, 4.23, 5.2], [10.8, 0.99, 1.76]], "La": [[7.34, 0.89, 2.02], [2.49, 6.7, 0.22], [9.01, 9.44, 7.3], [0.88, 10.5, 5.96], [0.62, 7.55, 8.49], [6.55, 6.96, 5.35], [6.21, 7.09, 10.32], [6.72, 4.56, 1.49], [9.83, 4.77, 2.77], [8.79, 10.45, 10.69], [0.33, 9.26, 2.12], [3.64, 5.57, 7.83], [2.76, 7.75, 4.56], [1.28, 3.08, 4.93], [10.12, 1.28, 8.08], [10.56, 7.36, 4.96], [3.98, 3.35, 10.89], [7.01, 3.52, 8.84], [4.47, 9.45, 1.7], [10.0, 7.11, 11.44], [5.68, 10.91, 5.24], [7.32, 2.69, 5.1], [1.18, 10.95, 9.91], [7.99, 8.38, 2.49], [0.8, 3.77, 9.0], [5.57, 0.03, 10.21], [3.59, 1.57, 7.4]], "N": [[2.2, 0.97, 5.2], [0.73, 8.84, 4.32], [7.68, 0.39, 4.28], [11.35, 2.75, 2.01], [10.59, 2.69, 10.26], [2.72, 1.87, 2.2], [5.0, 3.51, 3.55], [4.7, 10.73, 8.09], [8.12, 1.04, 9.58]], "O": [[4.32, 5.14, 1.24], [3.19, 3.78, 6.06], [1.57, 3.68, 0.1], [2.01, 6.76, 6.67], [8.59, 7.06, 6.61], [11.5, 3.06, 6.88], [10.45, 11.45, 3.13], [0.55, 0.13, 0.79], [3.38, 9.6, 5.79], [1.23, 1.05, 8.42], [5.18, 2.06, 9.37], [3.26, 0.01, 11.31], [5.49, 2.19, 1.04], [5.59, 1.65, 6.11], [4.68, 7.97, 7.96], [10.58, 4.75, 4.96], [7.77, 5.71, 9.06], [9.58, 9.24, 0.94], [8.75, 3.29, 6.95], [2.99, 3.41, 8.77], [10.7, 5.08, 0.56], [1.96, 5.9, 9.5], [7.02, 9.31, 9.35], [9.32, 0.98, 0.72], [4.36, 8.06, 11.38], [4.72, 0.47, 3.26], [7.78, 3.41, 11.25], [0.67, 8.13, 11.14], [7.73, 6.17, 3.58], [1.93, 9.5, 8.2], [9.04, 9.26, 4.51], [2.11, 4.57, 2.92], [11.03, 8.68, 6.81], [10.48, 10.68, 9.09], [5.15, 5.05, 9.83], [10.04, 11.38, 6.07], [6.74, 9.2, 6.51], [2.59, 7.95, 2.14], [10.52, 5.46, 7.83], [2.46, 10.73, 2.5], [7.6, 6.77, 0.65], [10.31, 7.14, 2.54], [5.86, 4.75, 6.35], [4.27, 5.85, 4.37], [9.66, 7.76, 9.15], [6.64, 10.46, 0.79], [5.72, 8.75, 3.57], [8.03, 3.18, 2.83]]}}, "density": {"method": "The volume that VASP's r²SCAN+rVV10 gave after the learned potential's quench.", "known_error": "It was 4% from the measured density (root mean square) in 45 oxide glasses and dense films.", "g_per_cm3": 5.45}, "thermal_conductivity": {"method": "Calculated by the harmonic theory of Allen and Feldman, in r²SCAN+rVV10 without spin, by our plane-wave PAW DFT code. That relaxed the cell's atoms again at its volume, to 0.003 eV/Å, and found its force constants by perturbation theory, at 500 eV and Γ. They were interpolated to 4×4×4 wavevectors, with the long-ranged forces of the Born charges. A mode's diffusivity sums its couplings to the others by the heat flux, and we gave that sum's delta function a Gaussian's standard deviation of 0.96 meV, which is four spacings of the lower half of the modes. The modes have Bose–Einstein statistics, and the structure is frozen at every temperature. Anharmonicity, the long free paths of sound waves, any electrons' heat and a film's interfaces are left out.", "known_error": "It usually reads low, and it failed its check on films. For about 55 bulk oxide glasses at room temperature, it gave a median 0.8 of the measured value, and 0.65 to 1.1 for eight in ten. About a quarter of those were measured as diffusivities, which we multiplied by our own heat capacities. For 19 oxide and nitride films the median was 0.8 too, but that range was 0.5 to 1.6, and it predicted the changes between one laboratory's films no better than assuming none. In–Zn and In–Ga–Zn oxides read 0.45 to 0.75, and no oxide of Hf or Zr could be checked. Other temperatures are nearly unchecked, and the cold values can be much lower still, as Si₃N₄'s was at 100 K.", "at_300_k_w_per_m_k": 0.72, "along_x_y_and_z_at_300_k_w_per_m_k": [0.762, 0.695, 0.702], "by_temperature_w_per_m_k": {"100 K": 0.397, "150 K": 0.529, "200 K": 0.619, "250 K": 0.679, "300 K": 0.72, "400 K": 0.769, "500 K": 0.796, "600 K": 0.812}}, "dielectric_response": {"method": "Perturbation theory in r²SCAN+rVV10 by our DFT code, on a shifted 2×2×2 mesh, with the ions' part from the harmonic modes at Γ. One soft mode can dominate that part in a cell.", "known_error": "These weren't themselves checked against measurements. In 356 oxide cells both constants were a median 2% above those of a method in VASP, whose static constant erred by about 25% against measured oxides. That one was 1.6 to 1.8 times too high for five of nine films with much La or Zr, and only 0.4 to 0.6 of the four highest measured constants, those of Nb₂O₅, SrTa₂O₆, LaLuO₃ and a bismuth borate.", "electronic_dielectric_constant": 4.15, "static_dielectric_constant": 21.1, "mean_born_charges_e": {"Al": 2.51, "La": 4.0, "N": -2.77, "O": -2.46}}, "run_times": ["r²SCAN+rVV10 relaxation, perturbation theory with a field and Allen–Feldman sums in our DFT code (98 atoms): 525 s on 16 vCPUs (AMD EPYC)."]}